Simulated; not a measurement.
{"series": "A molecule parts over two of the surface's atoms (the etchant: HCl; the proton's relay: none; the surface: bare GaAs(110); the atoms to which its halves are drawn: Ga and As; the earlier steps' gas: HCl)", "what_changes": "the number of earlier steps on that atom", "about": "These values are gathered from the members' own records, and the series may have further members that aren't given here. A pair of members is compared in the methods that have both. The methods disagree on it if two put it in opposite orders, each by more than any stated margin, and it's otherwise too close to tell if one is within that margin. Signs are counted likewise. A percentage is null where the mean size is within the margin. Agreement between methods doesn't show that they're right.", "quantities": [{"quantity": "the adsorption energy, in eV", "methods_and_checks": ["Plane-wave PAW DFT on slabs in VASP 6.6.1, with no zero-point terms. A learned potential proposed the structures, r²SCAN+rVV10 converged them, and any other method is a single point on those. This sort of step hasn't been checked against measurements. Where 17 saddles from the same search were set against experiments, mostly for small molecules on silicon and metals, r²SCAN+rVV10's energy from the gas was off by 0.38 eV on average (70% of their mean size), and too low in 16. These checks, and any counts of repeated searches, are from calculations in our DFT code, another code. The quickest 26 of 28 steps that were searched afresh in both codes had the same sort of outcome, though in one a search found only a part of the path. Their r²SCAN+rVV10 barriers and other energies differed by a mean 0.018 eV (under 2%), and by at most 0.05 eV but for two reaction energies (0.13 and 0.28 eV), whose searches probably found different products. The other 2 weren't compared. RPBE has no dispersion term, so can put a state that dispersion binds, as it does a large adsorbed molecule, far too high. The methods' agreement is therefore also counted without it."], "members": [{"member": "0", "note": "Its own record lists a doubt.", "r²SCAN+rVV10": -0.33, "HSE06-D3(BJ)": -0.36, "rev-vdW-DF2": -0.26, "RPBE": 0.1}, {"member": "1", "note": "Its own record lists a doubt. Its path starts with one bond already parted, for which no saddle was located. On its path the gas has already split at other atoms by the path's start, at -1.24 eV in r²SCAN+rVV10, and the way on to the named cation is uphill. In its path's product the new halogen also bridges to a second cation, Ga50.", "r²SCAN+rVV10": -0.76, "HSE06-D3(BJ)": -0.75, "rev-vdW-DF2": -0.67, "RPBE": -0.16}, {"member": "2", "note": "On its path the gas has already split at other atoms by intermediate 1, at -1.56 eV in r²SCAN+rVV10, and the way on to the named cation is uphill. In its path's product the new halogen also bridges to a second cation, Ga54.", "r²SCAN+rVV10": -0.4, "HSE06-D3(BJ)": -0.44, "rev-vdW-DF2": -0.37, "RPBE": 0.05}], "agreement": {"margin": 0.03, "all methods but RPBE": {"on_each_member's_sign": {"agree": 3, "disagree": 0}, "on_each_pair's_order": {"agree": 3, "disagree": 0}}, "all methods": {"on_each_member's_sign": {"agree": 1, "disagree": 2}, "on_each_pair's_order": {"agree": 3, "disagree": 0}}, "HSE06-D3(BJ) against r²SCAN+rVV10": {"on_each_member's_sign": {"agree": 3, "disagree": 0}, "on_each_pair's_order": {"agree": 3, "disagree": 0}, "mean_difference": -0.02, "mean_absolute_difference_as_percent_of_the_mean_size": 5.4, "mean_absolute_difference_in_changes_between_members_as_percent_of_their_mean_size": 11.6}, "rev-vdW-DF2 against r²SCAN+rVV10": {"on_each_member's_sign": {"agree": 3, "disagree": 0}, "on_each_pair's_order": {"agree": 3, "disagree": 0}, "mean_difference": 0.0633, "mean_absolute_difference_as_percent_of_the_mean_size": 12.8, "mean_absolute_difference_in_changes_between_members_as_percent_of_their_mean_size": 14.0}, "RPBE against r²SCAN+rVV10": {"on_each_member's_sign": {"agree": 1, "disagree": 2}, "on_each_pair's_order": {"agree": 3, "disagree": 0}, "mean_difference": 0.493, "mean_absolute_difference_as_percent_of_the_mean_size": 99.3, "mean_absolute_difference_in_changes_between_members_as_percent_of_their_mean_size": 39.5}}}, {"quantity": "the reaction energy, in eV", "methods_and_checks": ["Plane-wave PAW DFT on slabs in VASP 6.6.1, with no zero-point terms. A learned potential proposed the structures, r²SCAN+rVV10 converged them, and any other method is a single point on those. This sort of step hasn't been checked against measurements. Where 17 saddles from the same search were set against experiments, mostly for small molecules on silicon and metals, r²SCAN+rVV10's energy from the gas was off by 0.38 eV on average (70% of their mean size), and too low in 16. These checks, and any counts of repeated searches, are from calculations in our DFT code, another code. The quickest 26 of 28 steps that were searched afresh in both codes had the same sort of outcome, though in one a search found only a part of the path. Their r²SCAN+rVV10 barriers and other energies differed by a mean 0.018 eV (under 2%), and by at most 0.05 eV but for two reaction energies (0.13 and 0.28 eV), whose searches probably found different products. The other 2 weren't compared. RPBE has no dispersion term, so can put a state that dispersion binds, as it does a large adsorbed molecule, far too high. The methods' agreement is therefore also counted without it."], "members": [{"member": "0", "note": "Its own record lists a doubt. Its path ends as Cl (on 1 Ga) + H (on 1 As).", "r²SCAN+rVV10": -1.3, "HSE06-D3(BJ)": -1.34, "rev-vdW-DF2": -1.15, "RPBE": -0.73}, {"member": "1", "note": "Its own record lists a doubt. On its path the gas has already split at other atoms by the path's start, at -1.24 eV in r²SCAN+rVV10, and the way on to the named cation is uphill. In its path's product the new halogen also bridges to a second cation, Ga50. Its path ends as *GaCl–Cl + H (on 1 As), where Cl63 is shared with Ga50.", "r²SCAN+rVV10": -0.34, "HSE06-D3(BJ)": -0.22, "rev-vdW-DF2": -0.33, "RPBE": -0.01}, {"member": "2", "note": "On its path the gas has already split at other atoms by intermediate 1, at -1.56 eV in r²SCAN+rVV10, and the way on to the named cation is uphill. In its path's product the new halogen also bridges to a second cation, Ga54. Its path ends as *GaCl₂–Cl + H (on 1 As), where Cl65 is shared with Ga54.", "r²SCAN+rVV10": -0.86, "HSE06-D3(BJ)": -0.87, "rev-vdW-DF2": -0.76, "RPBE": -0.29}], "agreement": {"margin": 0.03, "all methods but RPBE": {"on_each_member's_sign": {"agree": 3, "disagree": 0}, "on_each_pair's_order": {"agree": 3, "disagree": 0}}, "all methods": {"on_each_member's_sign": {"agree": 2, "disagree": 0, "too_close_to_tell": 1}, "on_each_pair's_order": {"agree": 3, "disagree": 0}}, "HSE06-D3(BJ) against r²SCAN+rVV10": {"on_each_member's_sign": {"agree": 3, "disagree": 0}, "on_each_pair's_order": {"agree": 3, "disagree": 0}, "mean_difference": 0.0233, "mean_absolute_difference_as_percent_of_the_mean_size": 6.8, "mean_absolute_difference_in_changes_between_members_as_percent_of_their_mean_size": 16.7}, "rev-vdW-DF2 against r²SCAN+rVV10": {"on_each_member's_sign": {"agree": 3, "disagree": 0}, "on_each_pair's_order": {"agree": 3, "disagree": 0}, "mean_difference": 0.0867, "mean_absolute_difference_as_percent_of_the_mean_size": 10.4, "mean_absolute_difference_in_changes_between_members_as_percent_of_their_mean_size": 14.6}, "RPBE against r²SCAN+rVV10": {"on_each_member's_sign": {"agree": 2, "disagree": 0, "too_close_to_tell": 1}, "on_each_pair's_order": {"agree": 3, "disagree": 0}, "mean_difference": 0.49, "mean_absolute_difference_as_percent_of_the_mean_size": 58.8, "mean_absolute_difference_in_changes_between_members_as_percent_of_their_mean_size": 25.0}}}]}